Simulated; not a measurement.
{"material": "amorphous SiO₂/largely crystalline HfO₂ with an oxide layer of 50% Ba and 50% Ca", "family": "dipole layers between amorphous silica and largely crystalline hafnia", "design": {"dopant": "Ca", "codopant": "Ba", "share": 50}, "added_cations_1e14_per_cm2": {"Ba": 3.63, "Ca": 3.63}, "method": "Learned potentials made this structure. NEP89 quenched the two films, and PET-MAD relaxed them, and then, with every mass set to 25 u, melted the middle of the stack at 5000 K, held it at 3200 K for 4.5 ps, cooled it to 1400 K in 9 ps and then to 100 K, and relaxed it. r²SCAN at 500 eV (PAW, Γ point, dipole correction) then relaxed it for up to 12 steps, towards 0.12 eV/Å. Atoms tagged 0 stayed where the potentials put them, and those tagged 2 moved as one body. The undoped stacks' and crystalline oxides' values were calculated beforehand in the DFT code, with the same PAW files. A threshold shift is the vacuum step of a blank, which is the same stack with a layer of HfO₂, less this stack's.", "check_against_measurements": "This method missed its check: for six elements, differences between mean shifts were 0.32 V off, where 0.25 was allowed and predicting no change gives 0.44. That supports a large change's direction, and not its size. The other quantities are unchecked. No measured shift was compared for Ba. No measured shift was compared for Ca.", "limits": "There is no silicon channel, gate metal or fixed charge, and the layer was put at the interface by hand. The potentials have no explicit long-range electrostatics. PET-MAD's energies favour large dipoles more than r²SCAN's do, so it probably exaggerates differences between layers. The slab's free faces can set its gap. The melt's height is fixed by an assumed volume for each oxide, which the added thickness mostly repeats.", "note": "This is one small glass. Its step scatters from glass to glass by 0.6 to 1.2 V, depending on the layer, so only the mean of many is a prediction. A state's shares are as the DFT code divides it among the atoms, and another division would give other shares.", "zero_of_the_shifts": "The blank only adds HfO₂ to HfO₂, which should shift nothing, yet its vacuum step lies 0.26 ± 0.05 V from that of the stack with no layer, for an unknown cause. So the zero of these shifts is unsure by about that much, and those from the blank were mostly more negative than the measured ones.", "threshold_shift_of_all_cells_V": {"mean": -1.093, "standard_error": 0.077, "cells": 128, "mean_from_the_stack_with_no_layer": -0.828}, "r2SCAN": {"vacuum_step_hafnia_less_silica_eV": -1.122, "slab_gap_eV": 3.781, "highest_filled_state_shares": {"O": 0.93, "Si": 0.03, "Hf": 0.01, "Ca": 0.01, "Ba": 0.02}, "lowest_empty_state_shares": {"O": 0.45, "Si": 0.0, "Hf": 0.55, "Ca": 0.0, "Ba": 0.0}, "threshold_shift_V": 0.068, "largest_force_left_eV_per_angstrom": 0.49, "dopants": {"Ba": {"effective_coordination_number": 6.13, "oxygen_bond_angstrom": 2.774, "share_of_its_oxygens_on_Si": 0.58, "share_of_its_oxygens_on_Hf": 0.58}, "Ca": {"effective_coordination_number": 4.67, "oxygen_bond_angstrom": 2.335, "share_of_its_oxygens_on_Si": 0.6, "share_of_its_oxygens_on_Hf": 0.55}}, "Si_O_Si_bridges": 41, "oxygens_on_one_Si": 14, "O_O_bonds": 0}, "structure_from_the_learned_potentials": {"cell_angstrom": [10.5, 10.5, 29.0], "elements": "O Si O O O Si Si Si Si O O Si O O Si O O Si O O O Si O O O O O Si Si Si O O O O O Si O Si O Si O O O Si Si O O O Si Si O O Si O Si O O O O O O Si O O Si O O O O O O Si Hf O O Hf O Hf O Hf O O Hf O Hf O O O O O Hf Hf Hf O O Hf O O O Hf O Hf O Hf O O O O Hf Hf Hf Hf O Hf O O O Hf O O O O O Hf O Hf O O O O Hf O O O O Hf O O O O O Hf O O O Ca O O Ba Ba O Ba O O O Ca Ca Ca O Ba", "tags": "0001011010000111101011011110001101000101110000011001111010000110010101112222112111222211111122212211222211112211122221122121221111122111212222111111111111111111", "positions_angstrom": [[9.705, 2.914, 5.168], [5.353, 4.503, 6.579], [2.316, 9.972, 5.692], [6.703, 6.147, 10.047], [0.91, 6.389, 7.508], [8.237, 8.972, 13.796], [3.182, 0.279, 15.288], [0.956, 6.766, 5.909], [2.162, 8.625, 10.931], [6.154, 0.969, 7.774], [7.594, 1.298, 5.606], [10.492, 2.656, 8.318], [0.578, 3.699, 7.223], [9.41, 10.408, 9.337], [4.859, 2.533, 11.013], [1.744, 7.372, 9.931], [1.56, 9.983, 10.216], [9.18, 1.547, 5.944], [6.158, 10.096, 9.608], [6.654, 5.392, 6.199], [0.286, 4.746, 11.807], [0.795, 9.814, 13.353], [1.204, 1.643, 8.696], [1.791, 9.935, 14.724], [7.774, 5.332, 15.646], [5.562, 1.394, 11.946], [7.596, 2.377, 13.221], [7.882, 5.614, 7.205], [3.874, 9.891, 6.229], [2.011, 6.292, 8.694], [3.701, 8.429, 11.291], [9.03, 2.952, 15.695], [5.508, 2.968, 6.062], [1.318, 8.558, 12.386], [10.183, 0.298, 5.595], [0.75, 9.684, 6.158], [4.953, 0.424, 5.526], [8.642, 4.233, 16.569], [9.308, 1.839, 7.543], [0.066, 4.865, 10.244], [0.746, 0.712, 12.656], [3.684, 3.35, 11.673], [0.666, 5.363, 5.086], [6.073, 1.426, 6.208], [3.725, 6.947, 6.391], [9.153, 5.271, 6.36], [5.13, 4.514, 8.2], [1.57, 4.96, 9.504], [8.099, 6.961, 9.508], [10.303, 4.247, 5.901], [4.221, 5.457, 5.934], [9.952, 3.485, 9.599], [0.564, 0.088, 9.101], [7.96, 0.618, 11.147], [6.327, 4.661, 9.331], [3.804, 10.355, 7.793], [6.071, 3.574, 10.476], [2.442, 7.147, 5.455], [4.506, 8.368, 6.154], [0.769, 9.697, 7.791], [0.193, 8.203, 5.692], [7.861, 10.089, 9.918], [7.974, 8.443, 10.144], [7.91, 7.113, 7.855], [4.909, 0.551, 8.743], [9.814, 9.435, 13.998], [7.689, 4.542, 8.426], [4.32, 1.684, 9.689], [3.37, 6.848, 7.988], [2.856, 0.541, 16.88], [7.68, 3.628, 17.764], [7.1, 1.096, 12.44], [0.8, 6.545, 23.476], [0.791, 2.543, 21.907], [0.799, 5.068, 22.092], [4.298, 1.291, 23.488], [7.702, 9.499, 17.753], [4.47, 8.144, 19.715], [2.549, 5.395, 23.908], [5.707, 5.864, 15.121], [4.684, 9.356, 18.126], [3.323, 1.749, 14.652], [6.047, 3.954, 22.382], [6.049, 0.143, 23.914], [0.796, 1.288, 23.487], [7.795, 10.322, 22.093], [0.66, 2.746, 18.398], [3.651, 5.838, 15.194], [2.605, 8.74, 20.135], [1.936, 4.036, 14.406], [1.297, 1.706, 19.922], [6.05, 9.323, 16.394], [7.798, 6.544, 23.478], [4.294, 7.792, 21.9], [0.798, 10.323, 22.086], [0.766, 4.726, 18.603], [2.546, 2.585, 23.862], [7.793, 2.544, 21.902], [3.148, 1.286, 19.689], [0.672, 8.589, 19.41], [6.05, 7.834, 23.855], [7.797, 1.293, 23.486], [4.298, 10.319, 22.099], [2.548, 3.953, 22.386], [9.252, 4.302, 20.213], [5.582, 7.372, 16.421], [4.274, 3.086, 17.808], [5.964, 3.976, 20.228], [6.047, 9.206, 22.383], [9.547, 9.209, 22.372], [4.458, 1.049, 18.168], [7.655, 2.887, 19.586], [0.696, 0.054, 19.126], [4.298, 6.539, 23.483], [2.541, 7.837, 23.853], [9.54, 2.589, 23.864], [7.793, 7.794, 21.893], [4.15, 4.36, 19.319], [2.355, 4.022, 20.183], [9.549, 5.399, 23.906], [4.297, 5.068, 22.093], [5.246, 3.913, 15.323], [9.548, 7.84, 23.843], [8.762, 6.434, 20.301], [4.294, 2.54, 21.903], [2.546, 9.205, 22.378], [0.141, 6.5, 19.524], [2.38, 4.931, 17.506], [8.895, 1.317, 19.591], [6.156, 9.053, 20.346], [7.686, 10.217, 19.535], [9.549, 0.145, 23.904], [6.048, 5.393, 23.906], [0.396, 8.36, 17.507], [6.305, 1.253, 19.325], [3.257, 3.912, 15.786], [2.543, 0.142, 23.907], [9.871, 5.12, 17.191], [7.797, 5.072, 22.09], [0.8, 7.794, 21.889], [6.044, 2.585, 23.857], [9.546, 3.956, 22.387], [5.797, 0.825, 16.62], [4.294, 6.317, 19.06], [9.427, 6.096, 9.938], [6.776, 2.333, 15.362], [7.718, 8.706, 15.315], [7.728, 6.65, 18.838], [10.464, 0.722, 16.673], [2.825, 7.729, 16.525], [7.165, 10.212, 13.359], [2.859, 5.728, 12.626], [5.651, 6.239, 13.228], [8.029, 7.726, 12.844], [4.339, 9.627, 15.177], [1.961, 2.459, 12.872], [8.775, 7.385, 16.978], [5.886, 7.993, 11.844], [9.309, 8.829, 20.248], [8.466, 4.872, 12.996]]}, "structure_after_r2SCAN": {"cell_angstrom": [10.5, 10.5, 29.0], "elements": "O Si O O O Si Si Si Si O O Si O O Si O O Si O O O Si O O O O O Si Si Si O O O O O Si O Si O Si O O O Si Si O O O Si Si O O Si O Si O O O O O O Si O O Si O O O O O O Si Hf O O Hf O Hf O Hf O O Hf O Hf O O O O O Hf Hf Hf O O Hf O O O Hf O Hf O Hf O O O O Hf Hf Hf Hf O Hf O O O Hf O O O O O Hf O Hf O O O O Hf O O O O Hf O O O O O Hf O O O Ca O O Ba Ba O Ba O O O Ca Ca Ca O Ba", "tags": "0001011010000111101011011110001101000101110000011001111010000110010101112222112111222211111122212211222211112211122221122121221111122111212222111111111111111111", "positions_angstrom": [[9.705, 2.914, 5.168], [5.353, 4.503, 6.579], [2.316, 9.972, 5.692], [6.664, 6.155, 10.014], [0.91, 6.389, 7.508], [7.764, 8.862, 13.848], [2.611, 0.017, 15.263], [0.956, 6.766, 5.909], [1.999, 8.635, 10.937], [6.154, 0.969, 7.774], [7.594, 1.298, 5.606], [10.492, 2.656, 8.318], [0.578, 3.699, 7.223], [9.376, 10.406, 9.36], [4.761, 2.573, 10.958], [1.68, 7.41, 9.876], [1.538, 10.041, 10.221], [9.18, 1.547, 5.944], [6.12, 10.072, 9.592], [6.654, 5.392, 6.199], [0.222, 4.674, 11.775], [0.332, 9.774, 13.22], [1.204, 1.643, 8.696], [1.226, 9.746, 14.639], [7.146, 4.813, 15.592], [5.39, 1.421, 11.92], [7.4, 1.829, 13.511], [7.882, 5.614, 7.205], [3.874, 9.891, 6.229], [2.011, 6.292, 8.694], [3.482, 8.392, 11.451], [8.466, 2.53, 15.933], [5.508, 2.968, 6.062], [0.941, 8.576, 12.24], [10.183, 0.298, 5.595], [0.75, 9.684, 6.158], [4.953, 0.424, 5.526], [7.928, 3.848, 16.692], [9.308, 1.839, 7.543], [-0.003, 4.868, 10.224], [0.335, 0.743, 12.646], [3.539, 3.335, 11.602], [0.666, 5.363, 5.086], [6.073, 1.426, 6.208], [3.725, 6.947, 6.391], [9.153, 5.271, 6.36], [5.13, 4.514, 8.2], [1.541, 4.983, 9.529], [8.074, 6.962, 9.516], [10.303, 4.247, 5.901], [4.221, 5.457, 5.934], [9.916, 3.481, 9.574], [0.529, 0.098, 9.092], [7.85, 0.642, 11.146], [6.323, 4.657, 9.333], [3.804, 10.355, 7.793], [6.001, 3.582, 10.474], [2.442, 7.147, 5.455], [4.506, 8.368, 6.154], [0.769, 9.697, 7.791], [0.193, 8.203, 5.692], [7.817, 10.071, 9.944], [7.957, 8.427, 10.213], [7.91, 7.113, 7.855], [4.909, 0.551, 8.743], [9.332, 9.349, 13.758], [7.689, 4.542, 8.426], [4.284, 1.708, 9.628], [3.37, 6.848, 7.988], [2.167, 0.251, 16.825], [6.867, 3.264, 17.785], [6.841, 0.852, 12.402], [-0.088, 6.224, 23.467], [-0.097, 2.222, 21.899], [-0.088, 4.747, 22.083], [3.41, 0.97, 23.48], [6.923, 9.142, 17.878], [3.609, 7.88, 19.702], [1.661, 5.073, 23.899], [5.212, 5.548, 14.956], [3.913, 9.014, 18.065], [2.916, 1.454, 14.634], [5.159, 3.633, 22.373], [5.162, -0.178, 23.906], [-0.092, 0.967, 23.479], [6.908, 10.0, 22.085], [-0.203, 2.459, 18.445], [3.133, 5.623, 15.264], [1.723, 8.42, 20.091], [1.299, 3.676, 14.41], [0.304, 1.295, 19.896], [5.438, 9.14, 16.414], [6.91, 6.223, 23.47], [3.406, 7.47, 21.892], [-0.09, 10.002, 22.078], [0.037, 4.418, 18.646], [1.658, 2.264, 23.854], [6.905, 2.223, 21.894], [2.194, 0.98, 19.61], [-0.191, 8.204, 19.355], [5.162, 7.513, 23.847], [6.909, 0.971, 23.478], [3.411, 9.998, 22.09], [1.66, 3.631, 22.378], [8.378, 3.971, 20.235], [5.474, 7.129, 16.18], [3.491, 2.803, 17.775], [5.101, 3.66, 20.215], [5.159, 8.885, 22.375], [8.659, 8.888, 22.364], [3.639, 0.765, 18.194], [6.816, 2.562, 19.629], [-0.215, -0.333, 19.017], [3.41, 6.218, 23.474], [1.653, 7.516, 23.844], [8.652, 2.267, 23.856], [6.905, 7.473, 21.885], [3.321, 4.112, 19.279], [1.548, 3.826, 20.171], [8.661, 5.078, 23.897], [3.409, 4.747, 22.084], [4.59, 3.619, 15.206], [8.66, 7.518, 23.834], [7.916, 6.099, 20.312], [3.406, 2.219, 21.894], [1.658, 8.884, 22.37], [-0.682, 6.147, 19.565], [1.65, 4.657, 17.523], [8.1, 1.009, 19.736], [5.284, 8.763, 20.349], [6.875, 9.907, 19.628], [8.661, -0.177, 23.895], [5.16, 5.071, 23.898], [-0.387, 7.931, 17.451], [5.487, 0.928, 19.369], [2.665, 3.703, 15.798], [1.655, -0.179, 23.898], [9.11, 4.81, 17.25], [6.909, 4.75, 22.082], [-0.088, 7.472, 21.881], [5.157, 2.264, 23.848], [8.658, 3.635, 22.378], [5.066, 0.602, 16.686], [3.538, 6.069, 19.011], [9.42, 6.115, 9.897], [6.09, 2.05, 15.377], [7.309, 9.174, 15.384], [6.926, 6.27, 18.822], [9.638, 0.203, 16.554], [2.096, 7.513, 16.474], [6.702, 9.813, 12.952], [2.555, 5.726, 12.515], [4.991, 6.044, 13.126], [7.5, 7.395, 13.346], [3.728, 9.316, 15.184], [1.946, 2.217, 12.774], [7.811, 7.006, 16.877], [5.67, 7.772, 11.922], [8.461, 8.483, 20.249], [9.224, 3.717, 13.676]]}, "run_times": ["melt and quench of 2 cells with the learned potential PET-MAD, 64 runs (160 atoms): 1,966 to 6,242 s each on 4 vCPUs (AMD EPYC, Intel Xeon).", "r²SCAN relaxation, 128 runs (160 atoms): 118 to 1,112 s each on 16 vCPUs (AMD EPYC, Intel Xeon).", "HSE06 single point, 4 runs (160 atoms): 519 to 1,405 s each on 16 vCPUs (AMD EPYC, Intel Xeon)."]}